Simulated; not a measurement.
{"formula": "LuPtBi", "space_group": "F-43m", "property": "relaxed structure and ground state", "method": {"name": "rVV10", "program": "VASP 6.6.1", "in_general": "The crystal is relaxed with density functional theory in VASP, a plane-wave PAW code, using rVV10, a nonlocal van der Waals functional, with spin. DFT starts from a learned potential's guess (PET-MAD or PET-OMat) where that lies near the starting structure, and from the starting structure too where the guess goes far. A few collinear magnetic orders are tried wherever a moment survives, and the relaxation keeps the starting symmetry unless such an order lowers it. All this is at 0 K, for perfectly ordered crystals, without zero-point energy, spin–orbit coupling or a Hubbard U. VASP gives the energies, forces and stresses, and our own optimiser moves the atoms and the cell, with the stress corrected for the finite cutoff."}, "values": {"volume_Å3_per_atom": 25.49, "density_g_per_cm3": 12.57, "formation_energy_eV_per_atom": -0.909, "band_gap_eV": 0.0, "magnetic_order": "none"}, "structure": {"cell": {"a": 6.738}, "sites": [["Lu", "4a", 0, 0, 0], ["Pt", "4c", 0.25, 0.25, 0.25], ["Bi", "4b", 0.5, 0.5, 0.5]], "relaxed_in": "rVV10", "starting_structure": "a calculated one from the Materials Project", "before_relaxation": {"space_group": "F-43m", "cell": {"a": 6.612}, "sites": [["Lu", "4a", 0, 0, 0], ["Pt", "4c", 0.25, 0.25, 0.25], ["Bi", "4b", 0.5, 0.5, 0.5]]}}, "notes_on_the_results": {"notes": ["Relaxed LuPtBi: space group F-43m, 3 atoms in the primitive cell, 25.49 Å³ per atom, 12.57 g/cm³", "Neighbours: Lu has 4 Pt at 2.92 Å and 6 Bi at 3.37 Å. Pt has 4 Lu at 2.92 Å and 4 Bi at 2.92 Å. Bi has 4 Pt at 2.92 Å and 6 Lu at 3.37 Å.", "Formation energy: −0.909 eV per atom, from hcp Lu (space group P6_3/mmc), fcc Pt (space group Fm-3m) and rhombohedral Bi (space group R-3m).", "Magnetism: no moments. No lower state came from starting with parallel spins.", "Band gap (rVV10): none, as the valence and conduction bands overlap, by at least 0.31 eV. The density of states at the Fermi level, averaged over about 0.1 eV, is 0.08 per eV per atom."]}, "run_times": {"this_calculation": ["VASP, rVV10 single point, 3 runs (3 atoms, light settings): from 17 s (7×7×7 k-mesh) to 31 s (7×7×7 k-mesh, spin-polarised) on 16 vCPUs (Intel Xeon), summing to 66 s.", "The learned potential PET-OMat, finite-difference Hessian to precondition DFT's relaxation, 2 runs (3 atoms): 6 to 9 s each on 4 vCPUs (AMD EPYC).", "VASP, rVV10 relaxation, 2 runs (3 atoms): 65 s (7×7×7 k-mesh, 4 steps) and 91 s (11×11×11 k-mesh, 3 steps) on 16 vCPUs (AMD EPYC).", "VASP, rVV10 single point with band energies (3 atoms, 8×8×8 k-mesh, bands at 258 k-points): 90 s on 16 vCPUs (AMD EPYC).", "Together these used 84 vCPU-minutes."]}}